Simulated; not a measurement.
{"formula": "CaAl12Si4O27", "space_group": "P-3", "property": "electronic permittivity and Born charges", "method": {"name": "HSE06 perturbation theory, with the ions held, on the structure from r²SCAN", "program": "dft", "known_error": "In our tests of HSE06 on 19 crystals without moments, the electronic permittivity was typically 2% from the measured one, and at worst 35% too low."}, "notes": ["The indices and the reflectance, at normal incidence, hold well below the gap and above the vibrations, and the polarisability is by Clausius and Mossotti's relation.", "Tensors have x along a and y in the plane of a and b, and a Born tensor is that of the atom at its site's listed position, with a row for each direction of the field. An element's sites are numbered in the structure's order.", "The structure's stability wasn't tested in HSE06.", "The remaining notes are on the crystal's structure and ground state.", "The measured crystal that matches it was made under high pressure, and may be only metastable at normal pressure.", "The gap in r²SCAN is typically 20 to 30% too narrow, by our tests."], "structure": {"cell": {"a": 7.232, "c": 8.61}, "sites": [["Ca", "1a", 0, 0, 0], ["Al", "6g", 0.0501, 0.2568, 0.3535], ["Al", "6g", 0.0859, 0.4532, 0.8652], ["Si", "2d", "1/3", "2/3", 0.1413], ["Si", "2d", "1/3", "2/3", 0.5535], ["O", "1b", 0, 0, 0.5], ["O", "2d", "1/3", "2/3", 0.7507], ["O", "6g", 0.045, 0.2252, 0.7587], ["O", "6g", 0.1039, 0.4918, 0.2383], ["O", "6g", 0.1551, 0.6984, 0.0008], ["O", "6g", 0.1648, 0.744, 0.5079]], "relaxed_in": "r²SCAN", "starting_structure": "a measured one from the Crystallography Open Database"}, "values": {"electronic_permittivity": 3.03, "refractive_index": 1.74, "principal_refractive_indices": [1.74, 1.741, 1.741], "birefringence": 0.0, "reflectance_below_the_gap": 0.073, "electronic_polarisability_Å3_per_formula_unit": 37.6, "electronic_permittivity_tensor": [[3.03, 0, 0], [0, 3.03, 0], [0, 0, 3.03]], "born_charges_e": [{"site": "Ca", "mean": 2.58, "tensor": [[2.47, -0.02, 0], [0.02, 2.47, 0], [0, 0, 2.8]]}, {"site": "Al1", "mean": 3.11, "tensor": [[3.05, 0.01, -0.12], [0.05, 3.16, -0.01], [0.06, -0.07, 3.11]]}, {"site": "Al2", "mean": 2.92, "tensor": [[3.12, 0.23, 0], [0.2, 2.83, 0.15], [-0.06, 0.14, 2.82]]}, {"site": "Si1", "mean": 3.59, "tensor": [[3.62, -0.05, 0], [0.05, 3.62, 0], [0, 0, 3.54]]}, {"site": "Si2", "mean": 3.39, "tensor": [[3.34, 0.11, 0], [-0.11, 3.34, 0], [0, 0, 3.48]]}, {"site": "O1", "mean": -2.24, "tensor": [[-2.19, 0.04, 0], [-0.04, -2.19, 0], [0, 0, -2.34]]}, {"site": "O2", "mean": -2.0, "tensor": [[-1.76, 0.01, 0], [-0.01, -1.76, 0], [0, 0, -2.48]]}, {"site": "O3", "mean": -1.95, "tensor": [[-1.98, 0.02, 0.1], [-0.02, -1.96, -0.28], [0.11, -0.28, -1.92]]}, {"site": "O4", "mean": -1.92, "tensor": [[-1.98, -0.16, -0.02], [-0.14, -1.96, 0.41], [-0.04, 0.48, -1.81]]}, {"site": "O5", "mean": -1.99, "tensor": [[-2.05, -0.19, -0.02], [-0.19, -1.92, 0.15], [0.02, 0.16, -2.0]]}, {"site": "O6", "mean": -1.89, "tensor": [[-2.28, 0.31, -0.01], [0.37, -1.58, 0.23], [-0.07, 0.27, -1.8]]}]}, "ground_state": {"method": "r²SCAN", "program": "dft", "energy_above_hull_meV_per_atom": 27, "magnetic_order": "none"}, "run_times": {"this_property": ["HSE06 single point (44 atoms, 9 k-points): 12 s on 16 vCPUs (AMD EPYC).", "HSE06 DFPT permittivity and Born charges with their ground state (44 atoms, 9 k-points, further k-points of its own for the field's response): 64 s on 16 vCPUs (AMD EPYC).", "Together these used 20 vCPU-minutes."]}}